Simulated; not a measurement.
{"formula": "Ca6Pd5In", "space_group": "Immm", "property": "optical response and colour of a metal", "method": {"name": "r²SCAN", "program": "dft", "known_error": "In our tests on 21 metals, its reflectance near 633 nm missed the measured one by 4 percentage points in the median, but by 19 to 28 in copper, TiN and AuAl₂, and in an earlier test by 38 in VN."}, "notes": ["The spectrum is that of independent particles, without local fields or spin–orbit coupling. The free electrons' damping isn't calculated, but taken as 0.1 eV. The transitions between bands are smeared by 0.1 eV, and their lifetimes, which would smooth peaks and dips, are left out.", "A reflectance is a flat surface's at normal incidence, and the colour is that of its mirror reflection in daylight. They and ε are means over polarisations. The film is free-standing and has that mean ε, and the sunlight is AM1.5G. The sphere is far smaller than the wavelength, and a value for a range is a mean over photon energy.", "The lowest plasmon is taken as the first energy at which ε₁ rises through zero with an ε₂ under 2, or under 5 if that zero is sharp. The strongest peak of energy loss can lie far higher. Over 8 eV ε₁ often grazes zero, so the plasmon can be many eV wide, and another zero could have counted. Its energy hasn't been tested against measurement."], "values": {"unscreened_plasma_energy_of_free_electrons_eV": 4.18, "least_unscreened_plasma_energy_over_polarisations_eV": 4.02, "polarisation_of_plasmon_and_onset": "none, as they are those of the mean ε", "lowest_plasmon_eV": 10.08, "interband_onset_eV": null, "reflectance_percent": {"450 nm": 51, "550 nm": 67, "633 nm": 72, "650 nm": 73}, "permittivity_at_633_nm": {"ε1": -11, "ε2": 7.9}, "interband_ε2": {"0.5 eV": 62, "0.75 eV": 54, "1 eV": 38, "1.25 eV": 24, "1.5 eV": 16, "2 eV": 7.4, "3 eV": 4.3, "5 eV": 4.5}, "plasmonic_quality_−ε1/ε2_at_633_nm": 1.4, "colour_CIELAB": {"L*": 85, "a*": -1, "b*": 13, "C*": 13}, "sunlight_absorbed_by_an_opaque_piece_percent": 30, "daylight_through_a_10_nm_film_percent": 48, "width_of_hyperbolic_range_eV": 0.0, "absorption_of_a_small_sphere_in_water_um2_per_um3": {"400 to 700 nm": 42, "700 to 1350 nm": 4.1}, "mean_interband_ε2_from_800_to_2500_nm": 37}, "structure": {"cell": {"a": 5.024, "b": 7.192, "c": 15.01}, "sites": [["Ca", "4g", 0, 0.2308, 0], ["Ca", "8l", 0, 0.2595, 0.3272], ["Pd", "2b", 0, 0.5, 0.5], ["Pd", "4i", 0, 0, 0.1692], ["Pd", "4j", 0.5, 0, 0.3455], ["In", "2c", 0.5, 0.5, 0]], "relaxed_in": "r²SCAN", "starting_structure": "a calculated one from the Alexandria database"}, "ground_state": {"method": "r²SCAN", "program": "dft", "energy_above_hull_meV_per_atom": 77, "magnetic_order": "none"}, "notes_on_the_results": {"notes": ["The free electrons' plasma energy is 4.18 eV (4.0 along a, 4.4 along b and 4.1 along c). The mean ε₁ first rises through zero at 4.11 eV, but with an ε₂ of 3.8 that is too damped to count as a plasmon. With such a loss a zero counts only if its width is under a fifth of its energy, and this one's width is more than that energy. The lowest zero that is sharp, or has little loss, is the plasmon at 10.08 eV.", "Up to 8 eV, the mean ε₂ of the transitions between bands has a local peak of 5.4 at 5.9 eV. It is already over 1 at 0.3 eV, the lowest energy that is looked at, so no onset is given. A clear window, in which it stays under 1 just above the plasmon, is looked for only where the plasmon lies under 5 eV.", "At 633 nm, depending on the polarisation, it reflects 68% along a, 76% along b and 73% along c, a contrast of 8 points.", "Between 0.5 and 5 eV, a small sphere of it in water absorbs with its most prominent peak at 3.08 eV, where its cross-section for each volume is 68 μm² per μm³ and ε is −2.3 + 4.1i for the polarisation that absorbs most. The sphere's plasmon needs ε₁ near −3.5 and a small ε₂.", "From 4.07 eV to 4.25 eV, ε₁ is negative for one polarisation and positive for another, and that is the widest of several such stretches. But to count as hyperbolic it has to be larger in size than ε₂ in both, and no such range is 0.05 eV wide. Within that stretch it comes nearest at 4.11 eV, where ε is 0.02 + 4.2i along a, 0.13 + 3.3i along b and −0.16 + 3.9i along c."]}, "run_times": {"this_property": ["r²SCAN single point with independent-particle optics (12 atoms, 240 k-points, 120-point k-mesh for the optics, 215 bands, k·p interpolation between the k-points): 3.8 min on 4 vCPUs (Intel Xeon)."]}}